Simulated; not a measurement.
{"formula": "Mg5Sb4", "space_group": "Cmce", "property": "optical response and colour of a metal", "method": {"name": "r²SCAN", "program": "dft", "known_error": "In our tests on 21 metals, its reflectance near 633 nm missed the measured one by 4 percentage points in the median, but by 19 to 28 in copper, TiN and AuAl₂, and in an earlier test by 38 in VN."}, "notes": ["The spectrum is that of independent particles, without local fields or spin–orbit coupling. The free electrons' damping isn't calculated, but taken as 0.1 eV. The transitions between bands are smeared by 0.1 eV, and their lifetimes, which would smooth peaks and dips, are left out.", "A reflectance is a flat surface's at normal incidence, and the colour is that of its mirror reflection in daylight. They and ε are means over polarisations. The film is free-standing and has that mean ε, and the sunlight is AM1.5G. The sphere is far smaller than the wavelength, and a value for a range is a mean over photon energy.", "The lowest plasmon is taken as the first energy at which ε₁ rises through zero with an ε₂ under 2, or under 5 if that zero is sharp. The strongest peak of energy loss can lie far higher. Over 8 eV ε₁ often grazes zero, so the plasmon can be many eV wide, and another zero could have counted. Its energy hasn't been tested against measurement."], "caution": "The crystal's structure or ground state is in some doubt; see the notes after the results.", "values": {"unscreened_plasma_energy_of_free_electrons_eV": 1.66, "least_unscreened_plasma_energy_over_polarisations_eV": 1.26, "polarisation_of_plasmon_and_onset": "along c", "lowest_plasmon_eV": 14.22, "interband_onset_eV": null, "reflectance_percent": {"450 nm": 50, "550 nm": 48, "633 nm": 48, "650 nm": 48}, "permittivity_at_633_nm": {"ε1": 14, "ε2": 19}, "interband_ε2": {"0.5 eV": 17, "0.75 eV": 13, "1 eV": 11, "1.25 eV": 10, "1.5 eV": 13, "2 eV": 18, "3 eV": 22, "5 eV": 7.5}, "colour_CIELAB": {"L*": 75, "a*": 1, "b*": -3, "C*": 3}, "sunlight_absorbed_by_an_opaque_piece_percent": 54, "daylight_through_a_10_nm_film_percent": 22, "width_of_hyperbolic_range_eV": 0.0, "absorption_of_a_small_sphere_in_water_um2_per_um3": {"400 to 700 nm": 8.3, "700 to 1350 nm": 3.0}, "mean_interband_ε2_from_800_to_2500_nm": 13}, "structure": {"cell": {"a": 15.671, "b": 7.242, "c": 7.881}, "sites": [["Mg", "4a", 0, 0, 0], ["Mg", "16g", 0.1486, 0.155, 0.3317], ["Sb", "8d", 0.201, 0, 0], ["Sb", "8f", 0, 0.1308, 0.6414]], "relaxed_in": "r²SCAN", "starting_structure": "a guess, made by putting other elements into another crystal's structure, and relaxing or resizing it with learned potentials"}, "ground_state": {"method": "r²SCAN", "program": "dft", "energy_above_hull_meV_per_atom": 158, "magnetic_order": "none"}, "notes_on_the_results": {"notes": ["The free electrons' plasma energy is 1.66 eV (1.3 along a, 1.8 along b and 1.9 along c). The plasmon is given for light polarised along c, where the crystal conducts best. That polarisation's ε₁ first rises through zero at 0.44 eV, but with an ε₂ of 17 that is too damped to count as a plasmon. The lowest zero that is sharp, or has little loss, is the plasmon at 14.22 eV.", "Up to 8 eV, the mean ε₂ of the transitions between bands has a local peak of 23 at 3.3 eV. For light polarised along c, the ε₂ of the transitions between bands is already over 1 at 0.3 eV, the lowest energy that is looked at, so no onset is given. A clear window, in which it stays under 1 just above the plasmon, is looked for only where the plasmon lies under 5 eV.", "At 633 nm, depending on the polarisation, it reflects 45% along a, 51% along b and 47% along c, a contrast of 6 points.", "The absorption of a small sphere of it in water has no strong, clear peak between 0.5 and 5 eV, but rises to 58 μm² per μm³ by 5 eV. The sphere's plasmon needs ε₁ near −3.5 and a small ε₂.", "From 3.16 eV to 3.50 eV, ε₁ is negative for one polarisation and positive for another, and that is the widest of several such stretches. But to count as hyperbolic it has to be larger in size than ε₂ in both, and no such range is 0.05 eV wide. Within that stretch it comes nearest at 3.38 eV, where ε is 1.9 + 27i along a, −2.8 + 19i along b and 3.7 + 24i along c.", "The remaining notes are on the crystal's structure and ground state.", "Another structure of this formula, one built by analogy with a form of Ba₅Sb₄, in space group Pnma, lies 99 meV per atom below the crystal."]}, "run_times": {"this_property": ["r²SCAN single point with independent-particle optics (18 atoms, 144 k-points, 36-point k-mesh for the optics, 236 bands, k·p interpolation between the k-points): 50 s on 16 vCPUs (AMD EPYC)."]}}